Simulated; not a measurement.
{"formula": "TiGe2", "space_group": "Fddd", "property": "dilute substitutional solute", "of": {"solute": "Ca"}, "method": {"name": "r²SCAN supercell, relaxed in a fixed cell and corrected for its strain", "program": "dft", "known_error": "In pure non-magnetic metals, plain r²SCAN missed 22 measured heats of solution by 0.13 eV on average and up to 0.5, 32 changes of volume by 0.6 Å³ and up to 3.8, with transition metals' the worst, and 18 bindings with a vacancy by 0.07 eV and up to 0.2, and all three heats at saturation were 0.3 to 0.7 eV too high; no compound was checked."}, "notes": ["One atom of Ca took the place of one of Ti or Ge in a supercell of 48 atoms that repeats every 10.0 Å, and the atoms were relaxed in the fixed cell. Each of two unlike sites was calculated.", "No site between the atoms was calculated. Each relaxation kept its starting symmetry, so a lower form with less would have been missed. Zero-point motion and the entropy of vibrations are left out.", "The remaining notes are on the crystal's structure and ground state.", "A real form can lie above another if it is made at high pressure or temperature. DFT can also misrank two forms, as r²SCAN puts rutile above anatase, and hcp Co above bcc."], "caution": "Some of these results are doubtful; see the notes after them.", "structure": {"origin_choice": 2, "cell": {"a": 5.031, "b": 8.618, "c": 8.755}, "sites": [["Ti", "8a", 0.125, 0.125, 0.125], ["Ge", "16f", 0.125, 0.4572, 0.125]], "relaxed_in": "r²SCAN", "starting_structure": "a calculated one from the Materials Project"}, "values": {"replaces": "Ti", "heat_of_solution_from_its_element_eV": 0.7, "chemical_potential_of_the_replaced_atom_for_that_heat_from_its_element_eV": -1.33, "heat_of_solution_at_saturation_eV": 2.38, "change_of_volume_Å3_per_solute_atom": 15.3}, "ground_state": {"method": "r²SCAN", "program": "dft", "energy_above_hull_meV_per_atom": 48, "magnetic_order": "none"}, "notes_on_the_results": {"notes": ["Its heat of solution on Ti is 0.70 eV, counted from fcc Ca (space group Fm-3m). That is for the growth of the host that favours the solute most, with a chemical potential, counted from the element at 0 K, of −1.33 eV for Ti, in equilibrium with elemental Ge. It would be 1.45 eV on Ge, in the growth that favours each. At saturation the heat on Ti is 2.38 eV, with chemical potentials, counted from the elements at 0 K, of −1.68 eV for Ca and −1.33 eV for Ti, in equilibrium with solid CaGe₂ from the Materials Project. The higher that is, the less dissolves. The host lies 48 meV per atom above its competing phases, which set the chemical potentials. Its own atoms' are on average that much higher, and one element's may be several times that, which would shift the heats.", "Relaxing moves the nearest atoms: 10 Ge by 0.08 Å outwards on average. By the cell's stress and the host's bulk modulus, each atom of Ca would swell the crystal by 15.3 Å³, or 97% of a mean atom's volume. For the fixed cell's strain, 0.08 eV has been taken off its energy there. For so large a misfit, larger cells changed the heats by up to 0.2 eV in our tests. No moment was put on the solute.", "The remaining notes are on the crystal's structure and ground state.", "Another structure of this formula, one built by analogy with a form of HfGe₂, in space group Cmcm, lies 10 meV per atom below the crystal."]}, "run_times": {"this_property": ["Choice of a supercell: 3 s on 16 vCPUs (AMD EPYC).", "r²SCAN single point, 3 runs (6 atoms, 12×12×12 k-mesh): 22 to 30 s each on 4 vCPUs (AMD EPYC), summing to 79 s.", "r²SCAN single point, 4 runs (48 atoms): from 54 s (3×3×3 k-mesh, spin-polarised) to 3.4 min (6×6×6 k-mesh) on 16 vCPUs (AMD EPYC), summing to 8.4 min.", "r²SCAN relaxation in a fixed cell, 4 runs (48 atoms, 3×3×3 k-mesh): from 33 s (4 steps) to 56 s (6 steps) on 16 vCPUs (AMD EPYC), summing to 3.0 min.", "Together these used 3.1 vCPU-hours.", "Its runs, timed or not, include those on the perfect crystal, but not any shared ones behind its elements' energies and its competing phases."]}}